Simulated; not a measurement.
{"formula": "La2Cu3Sn", "space_group": "Fmmm", "property": "electric field gradients and quadrupole couplings", "method": {"name": "r²SCAN", "program": "dft", "known_error": "In our tests on 74 crystals, 83 quadrupole couplings of various elements lay typically 10% from the measured ones, and within 25% four times in five, though small ones can be far off."}, "notes": ["The gradients are for atoms at rest. Vzz is the tensor's principal value of largest size. A coupling is the size of eQVzz/h, for the isotope's tabulated quadrupole moment Q (Stone, IAEA, INDC(NDS)-0833, 2021). A site's number counts its element's sites in the structure's order.", "Spin–orbit coupling is left out, which can move the gradients at and beside Sn. In our tests it moved some heavy elements' by next to nothing, and Bi's in Bi₂Se₃ by over half."], "caution": "Some of these results are doubtful; see the notes after them.", "values": {"sites": {"La1": {"Vzz_1e21_V_per_m2": 5.81, "asymmetry": 0.26, "isotope": "139La", "quadrupole_coupling_size_MHz": 28.9, "highest_NQR_line_MHz": 6.16}, "La2": {"Vzz_1e21_V_per_m2": 6.6, "asymmetry": 0.09, "isotope": "139La", "quadrupole_coupling_size_MHz": 32.9, "highest_NQR_line_MHz": 7.04}, "Cu1": {"Vzz_1e21_V_per_m2": 7.21, "asymmetry": 0.14, "Vzz_axis": "along a", "isotope": "63Cu", "quadrupole_coupling_size_MHz": 38.4, "highest_NQR_line_MHz": 19.2}, "Cu2": {"Vzz_1e21_V_per_m2": 7.15, "asymmetry": 0.31, "Vzz_axis": "along a", "isotope": "63Cu", "quadrupole_coupling_size_MHz": 38.0, "highest_NQR_line_MHz": 19.3}, "Sn": {"Vzz_1e21_V_per_m2": -2.65, "asymmetry": 0.22}}}, "structure": {"cell": {"a": 8.144, "b": 8.986, "c": 15.278}, "sites": [["La", "8f", 0.25, 0.25, 0.25], ["La", "8g", 0.2298, 0, 0], ["Cu", "8i", 0, 0, 0.1629], ["Cu", "16m", 0, 0.2575, 0.4186], ["Sn", "8i", 0, 0, 0.3369]], "relaxed_in": "r²SCAN", "starting_structure": "a guess, made by putting other elements into a known structure and scaling its cell"}, "ground_state": {"method": "r²SCAN", "program": "dft", "energy_above_hull_meV_per_atom": 88, "magnetic_order": "none"}, "notes_on_the_results": {"notes": ["By Löwdin's projections, Cu1's d orbitals hold 9.74 electrons, and dxy + dx²−y² − (dxz + dyz)/2 − dz² is −0.02, with z along the axis of Vzz; Cu2's d orbitals hold 9.74 electrons, and dxy + dx²−y² − (dxz + dyz)/2 − dz² is −0.01, with z along the axis of Vzz. These counts move charge from anions to cations, so they compare only between sites with like neighbours, and to about 0.03 electron. A positive imbalance makes Vzz more positive, but uneven p orbitals, which aren't counted, often outweigh it.", "At La1, La2 and Sn, a coarser mesh of k-points may change the gradient by up to a quarter, or by 0.04 × 10²¹ V/m² where it is small."]}, "run_times": {"this_property": ["r²SCAN single point with electric field gradients, 2 runs (12 atoms): 22 s (360 k-points) and 35 s (720 k-points) on 16 vCPUs (Intel Xeon).", "r²SCAN single point (12 atoms, 360 k-points): 28 s on 16 vCPUs (Intel Xeon).", "Together these used 23 vCPU-minutes."]}}